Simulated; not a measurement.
{"formula": "Ca2MgO3", "space_group": "P-3m1", "property": "point defect", "of": {"defect": "Mg vacancy"}, "method": {"name": "HSE06 supercell at one k-point, with the atoms held where r²SCAN left them after a search in PBEsol, and corrected for its size", "program": "VASP 6.6.1, with our DFT code for the band gap and the permittivities, and pydefect 0.10.1 for the correction", "known_error": "This sort of defect wasn't checked systematically, but donors' levels deeper than 0.1 eV were 0.3 eV from measured ones on average, and anion vacancies' 0.5 eV; it binds localised holes less deeply than our study in r²SCAN, by up to 2 eV in the widest gaps."}, "notes": ["Charges from +4 to −2 were calculated, in a supercell of 54 atoms whose images lie 9.8 Å apart. There, at one mean-value k-point, away from Γ, VASP relaxed 46 defect structures with PBEsol, and then, with r²SCAN, the best at each charge that the defect held. A relaxation stops, often at its first step in the second functional, once it is predicted to gain under 4 meV more in the first or 8 meV in the second, and that gain is counted. One that runs out of steps may have up to 50 meV left. The size correction (after Kumagai and Oba) uses a static permittivity of 13.2 to 13.9 by axis.", "VASP then ran HSE06 on six of the defect's structures and on the perfect cell, with the atoms held. Those are the states that were stable in r²SCAN or might become so, and the hybrid hasn't tested any other charge. The valence-band top is the perfect cell's highest level, moved by r²SCAN's step from its k-point to the true top, and the gap of 5.7 eV is HSE06's by our DFT code.", "At a charge of 0 or above, the vacancy's holes can bond the anions around it in many ways. So further starting structures brought those anions together, or moved one towards the empty site. The most promising new structures, if any, were also relaxed in r²SCAN, and count where it finds them clearly lower. A still lower one isn't ruled out.", "Only the nearest neighbours are listed, so longer bonds may be left out.", "The remaining notes are on the crystal's structure and ground state.", "The gap in r²SCAN is typically 20 to 30% too narrow, by our tests."], "caution": "Some of these results are doubtful; see the notes after them.", "values": {"host_band_gap_eV": 5.73, "stable_charges": [2, -1, -2], "further_charges_may_be_stable": true, "transition_levels": [{"charges": "+2/-1", "above_valence_band_eV": 0.66, "below_conduction_band_eV": 5.07}, {"charges": "-1/-2", "above_valence_band_eV": 1.01, "below_conduction_band_eV": 4.72}]}, "structure": {"cell": {"a": 3.257, "c": 7.999}, "sites": [["Ca", "2d", "1/3", "2/3", 0.323], ["Mg", "1a", 0, 0, 0], ["O", "1b", 0, 0, 0.5], ["O", "2d", "1/3", "2/3", 0.8536]], "relaxed_in": "r²SCAN", "starting_structure": "a calculated one from the Open Quantum Materials Database"}, "ground_state": {"method": "r²SCAN", "program": "our DFT code", "energy_above_hull_meV_per_atom": 80, "magnetic_order": "none"}, "notes_on_the_results": {"notes": ["As the Fermi level rises through the gap, the defect's charge goes from +2 to −1, then −2. (+2/−1) lies 0.66 eV above the valence-band top and 5.07 eV below the conduction-band bottom. It takes more than one electron at once (negative U), and there the charge +1 lies 0.27 eV higher and 0 lies 0.19 eV higher. (−1/−2) lies 1.01 eV above the valence-band top and 4.72 eV below the conduction-band bottom.", "Counting from the valence-band top, the study from r²SCAN's energies, in the same gap, has (+2/−1) unsettled at 0.34 eV; (−1/−2) at 1.64 eV. That study's energy at a charge of −1 isn't plain r²SCAN's, whose self-interaction tends to spread a carrier. The trapped hole's energy is taken from its orbital, as calculated in the same structure without that carrier. Not all of that study's levels are settled.", "At a charge of −2, its 6 nearest O (at first 2.22 Å away) move about 0.2 Å outwards. At a charge of −1, with one unpaired electron and 76% of the atoms' spin on one O, its 6 nearest O (at first 2.22 Å away) move about 0.2 Å outwards. At a charge of +2, one O atom nearby moves 2.0 Å, into the empty site, and then has 2 O at 1.49 Å.", "At a charge of +1, HSE06 leaves a force of 1.9 eV/Å, net of any in the perfect cell, on an atom of a localised state that misses being stable by 0.27 eV, so that state might gain up to some tenths of an eV by relaxing. With self-interaction taken out, the study in r²SCAN traps a hole 1.64 eV from the valence-band top, at a charge of −1. Methods can differ by half an eV or more on such a carrier, even on one structure.", "The study in r²SCAN has these doubts, which the hybrid hasn't tested. With the Fermi level at the valence-band top, Ca on Mg's site and a distant vacancy of Ca together cost 0.9 eV less, so there this vacancy may turn into such a pair.", "HSE06 often makes so wide a gap too narrow, by a few tenths of an eV or, in the widest, by over 2 eV, so levels may lie further from one edge or both than is given, and one just inside the true gap may be missed."]}, "run_times": {"this_property": ["Our DFT code, r²SCAN single point (6 atoms, 144 k-points): 2 s on 4 vCPUs (Intel Xeon 6975P-C).", "Our DFT code, HSE06 single point with band energies (6 atoms, 72 k-points, bands at 1 k-point): 7 s on 16 vCPUs (AMD EPYC).", "Our DFT code, r²SCAN single point with band energies (6 atoms, 243 k-points, bands at 4 k-points): 4 s on 4 vCPUs (Intel Xeon 6975P-C).", "Our DFT code, r²SCAN DFPT Γ-point phonons, permittivity and Born charges with their ground state (6 atoms, 144 k-points, further k-points of its own for the field's response): 19 s on 4 vCPUs (AMD EPYC).", "pydefect, finite-size charge corrections, 57 runs: 2 to 3 s each on 4 vCPUs, summing to 2.1 min.", "Its runs, timed or not, include those on the perfect crystal, and the semilocal search for the defect's structures."]}}